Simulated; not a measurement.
{"formula": "RbPBr3", "space_group": "P-1", "property": "orbital make-up of the electronic states", "method": {"name": "r²SCAN+rVV10, with Löwdin's projections of the states", "program": "our DFT code", "known_error": "In our tests on 61 crystals, our DFT code and VASP agreed within 0.05 eV on a centre and 1 point on a share nine times in ten, but another choice of orbitals often changes a share by 10 to 60% of itself, and typically moves a centre by 0.1 eV, or by 0.3 for an early metal's d and 0.7 for a metal's p."}, "notes": ["Our DFT code projects the states on free atoms' orbitals, made orthogonal by Löwdin's method, and our own script averages over energy, so counts and shares are approximate.", "A shell's centre is the mean energy of the middle 80% of its filled states, over all its element's atoms, and its marks are the means around their 10% and 90% points. Its count includes its share of the bonds, so a formally empty shell has one too.", "Energies are from the valence-band top, and states are counted down to −17 eV. A shell may have gaps between its marks, so its centre is a mean and needn't be a level. Weight in a distant band can pull a mark far out, and the centre too.", "The shares of the highest filled and the lowest empty state are means over any states that are degenerate with them. Those within 0.3 eV can differ, since a flatter band nearby can outweigh that state.", "The rest of the states lies in shells that aren't named, such as most elements' outer s, or in no orbital, as between the atoms. Most metals' empty p shells aren't projected on, so their neighbours' counts and shares take in part of that weight.", "These states are calculated without spin–orbit coupling, which would split Br 4p and Rb 4p.", "The remaining notes are on the crystal's structure and ground state.", "The gap of a halide in r²SCAN+rVV10 is typically 25 to 35% too narrow, by our tests."], "caution": "The crystal's structure or ground state is in some doubt; see the notes after the results.", "values": {"filled_shells": {"Rb 4p": {"electrons_per_atom": 6.0, "centre_eV": -9.43, "lower_mark_eV": -9.5, "upper_mark_eV": -9.3}, "P 3p": {"electrons_per_atom": 2.9, "centre_eV": null, "lower_mark_eV": null, "upper_mark_eV": -0.7}, "Br 4p": {"electrons_per_atom": 5.4, "centre_eV": -1.94, "lower_mark_eV": -5.1, "upper_mark_eV": -0.4}}, "shares_within_0.3_eV_of_the_valence_band_top_percent": {"Br 4p": 77, "P 3p": 17, "the rest": 6}, "shares_within_0.3_eV_of_the_conduction_band_bottom_percent": {"P 3p": 46, "Br 4p": 39, "the rest": 15}, "shares_of_the_highest_filled_state_percent": {"Br 4p": 76, "P 3p": 19, "the rest": 5}, "shares_of_the_lowest_empty_state_percent": {"P 3p": 48, "Br 4p": 36, "the rest": 16}}, "structure": {"cell": {"a": 6.369, "b": 6.811, "c": 8.207, "alpha": 107.08, "beta": 98.4, "gamma": 92.26}, "sites": [["Rb", "2i", 0.2184, 0.2451, 0.4608], ["P", "2i", 0.4455, 0.9316, 0.8571], ["Br", "2i", 0.1673, 0.1257, 0.8529], ["Br", "2i", 0.2575, 0.7186, 0.4003], ["Br", "2i", 0.2875, 0.6445, 0.881]], "relaxed_in": "r²SCAN+rVV10", "starting_structure": "a calculated one from the Alexandria database"}, "ground_state": {"method": "r²SCAN+rVV10", "program": "our DFT code", "energy_above_hull_meV_per_atom": 60, "magnetic_order": "none"}, "notes_on_the_results": {"notes": ["Part of P 3p lies far down, among the s bands, which pull its lower mark down to −12.3 eV, and can pull its centre too, which comes out at −4.38 eV, so neither is given as a value.", "The highest energy at which Rb 4p holds most of the states is −9.32 eV, and the next band begins 0.40 eV above that.", "The remaining notes are on the crystal's structure and ground state.", "The crystal's relaxation moved far from the starting structure."]}, "run_times": {"this_property": ["Our DFT code, r²SCAN+rVV10 single point with density of states (10 atoms, 4×4×4 k-mesh, 567-point k-mesh for the density of states): 57 s on 16 vCPUs (Intel Xeon)."]}}